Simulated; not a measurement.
{"formula": "Cd2TeSe", "space_group": "P-4m2", "property": "point defect", "of": {"defect": "N on Se's site"}, "method": {"name": "HSE06 supercell at one k-point, with the atoms held where r²SCAN+rVV10 left them after a search in PBEsol, and corrected for its size", "program": "VASP 6.6.1, with our DFT code for the band gap and the permittivities, and pydefect 0.10.1 for the correction", "known_error": "Only two deep acceptors' levels were checked, which were 0.06 and 0.13 eV deeper than measured."}, "notes": ["Charges from +3 to −1 were calculated, in a supercell of 48 atoms whose images lie 11.8 Å apart. There, at one mean-value k-point, away from Γ, VASP relaxed 17 defect structures with PBEsol, and then, with r²SCAN+rVV10, the best at each charge that the defect held. A relaxation stops, often at its first step in the second functional, once it is predicted to gain under 4 meV more in the first or 8 meV in the second, and that gain is counted. One that runs out of steps may have up to 50 meV left. The size correction (after Kumagai and Oba) uses a static permittivity of 10.3 to 10.4 by axis.", "Only the nearest neighbours are listed, so longer bonds may be left out.", "A shallow level's depth isn't the hybrid's own, since the model takes its mass and permittivity from the study in r²SCAN.", "The remaining notes are on the crystal's structure and ground state.", "Without spin–orbit coupling, a narrow gap in r²SCAN+rVV10 of a compound of Sb, Te, Hg or Tl can be too wide as well as too narrow.", "With spin–orbit coupling a gap in r²SCAN+rVV10 is usually too narrow, so it needn't be nearer the real one than the gap without."], "caution": "Some of these results are doubtful; see the notes after them.", "values": {"host_band_gap_eV": 1.35, "stable_charges": [0, -1], "transition_levels": [{"charges": "0/-1", "above_valence_band_eV": 0.06, "below_conduction_band_eV": 1.29, "kind": "shallow acceptor"}]}, "structure": {"cell": {"a": 4.47, "c": 6.284}, "sites": [["Cd", "2g", 0, 0.5, 0.2679], ["Te", "1a", 0, 0, 0], ["Se", "1c", 0.5, 0.5, 0.5]], "relaxed_in": "r²SCAN+rVV10", "starting_structure": "a calculated one from the Materials Project"}, "ground_state": {"method": "r²SCAN+rVV10", "program": "our DFT code", "energy_above_hull_meV_per_atom": 15, "magnetic_order": "none"}, "notes_on_the_results": {"notes": ["VASP then ran HSE06 on three of the defect's structures and on the perfect cell, with the atoms held. Those are the states that were stable in r²SCAN or might become so, and the hybrid hasn't tested any other charge. The valence-band top is the perfect cell's highest level, moved by r²SCAN's step from its k-point to the true top, and the gap of 1.4 eV is HSE06's by our DFT code. These values leave out spin–orbit coupling, which narrows the ground state's gap by 0.22 eV.", "As the Fermi level rises through the gap, the defect's charge goes from 0 to −1. (0/−1) is shallow: no deeper state of its hole was found, and a hydrogen-like model with a calculated band mass of 0.47 free-electron masses binds it by roughly 0.06 eV. No positive state was found to be stable in the gap (though +1 misses by only 0.02 eV).", "Counting from the valence-band top, the study from r²SCAN+rVV10's energies, in the same gap, has (0/−1) shallow, about 0.06 eV from the valence-band top by a hydrogen-like model.", "At a charge of −1, it has 4 Cd at 2.19 Å, where Se had 4 Cd at 2.67 Å.", "In HSE06 some of the charge is in a band at a charge of 0, so that state is left out.", "These further numbers aren't settled. A state at a charge of 0 isn't counted, since some of the charge is in a band. If it is counted, then by HSE06's own states, at +1, 0 and −1, (0/−1) lies 0.19 eV above the valence-band top. The energy of so spread a hole depends on the cell. At its one k-point, the perfect crystal's highest filled level lies 0.08 eV below the valence-band top, and the hole gains up to 0.09 eV by exchange with itself."]}, "run_times": {"this_property": ["Our DFT code, r²SCAN single point, 2 runs (4 atoms): 7 s (72 k-points) and 9 s (294 k-points) on 4 vCPUs (AMD EPYC).", "Our DFT code, r²SCAN single point with band energies, 3 runs (4 atoms, 245 k-points): from 7 s (bands at 3 k-points) to 16 s (bands at 100 k-points) on 4 vCPUs (AMD EPYC), summing to 33 s.", "Our DFT code, HSE06 single point (4 atoms, 108 k-points): 19 s on 16 vCPUs (AMD EPYC).", "Our DFT code, r²SCAN DFPT Γ-point phonons, permittivity and Born charges with their ground state (4 atoms, 245 k-points, 1,296-point k-mesh for the density and further k-points of its own for the field's response): 25 s on 16 vCPUs (AMD EPYC).", "pydefect, finite-size charge corrections, 20 runs: 1 to 3 s each on 4 vCPUs, summing to 40 s.", "Its runs, timed or not, include those on the perfect crystal, and the semilocal search for the defect's structures."]}}